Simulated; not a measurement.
{"formula": "HfIr3Zn2", "space_group": "Cmmm", "property": "plasma frequency and Fermi velocity", "method": {"name": "r²SCAN", "program": "The DFT code and BoltzTraP2 26.3.1", "known_error": "In our tests on 28 metals, its plasma frequencies missed the measured ones by 13% in the median and were mostly too high, most of all in the magnets Fe and FeSn, at 1.7 and 2.6 times the measured."}, "notes": ["BoltzTraP2 interpolated the bands from 204 irreducible k-points. The sums over the Fermi surface are at 300 K, without spin–orbit coupling. The plasma frequency is Drude's, unscreened. All electrons are taken to have one mean free path λ, which isn't calculated. Correlations that make electrons heavier are left out."], "values": {"plasma_frequency_eV": 4.6, "rms_fermi_velocity_1e5_m_per_s": 8.08, "resistivity_times_mean_free_path_1e-16_ohm_m2": 19.2, "lowest_plasma_frequency_eV": 4.27, "highest_plasma_frequency_eV": 4.93, "resistivity_times_mean_free_path_along_best_axis_1e-16_ohm_m2": 17.0, "resistivity_times_mean_free_path_along_worst_axis_1e-16_ohm_m2": 21.5}, "structure": {"cell": {"a": 4.396, "b": 13.164, "c": 6.12}, "sites": [["Hf", "4i", 0, 0.1607, 0], ["Ir", "4k", 0, 0, 0.2665], ["Ir", "8n", 0, 0.3346, 0.2606], ["Zn", "2b", 0.5, 0, 0], ["Zn", "2c", 0.5, 0, 0.5], ["Zn", "4j", 0, 0.1697, 0.5]], "relaxed_in": "r²SCAN", "starting_structure": "a calculated one from the Alexandria database"}, "ground_state": {"method": "r²SCAN", "program": "dft", "energy_above_hull_meV_per_atom": 23, "magnetic_order": "none"}, "notes_on_the_results": {"notes": ["The plasma frequency is 4.93 eV along a, 4.57 along b and 4.27 along c, with a root mean square of 4.60. On their own k-mesh, these sums have 0.18 states per eV and atom at the Fermi level.", "The resistivity times λ is 17.0 × 10⁻¹⁶ Ω m² along a, 19.7 along b and 21.5 along c, with a harmonic mean of 19.2."]}, "run_times": {"this_property": ["r²SCAN single point with band energies, 3 runs (12 atoms, 270 k-points): from 12 s (bands at 88 k-points) to 28 s (bands at 320 k-points) on 16 vCPUs (AMD EPYC), summing to 57 s.", "BoltzTraP2, band interpolation and Boltzmann transport, 2 runs (12 atoms, 5 bands): 10 s (88 irreducible k-points) and 10 s (204 irreducible k-points) on 4 vCPUs (AMD EPYC).", "Together these used 17 vCPU-minutes."]}}